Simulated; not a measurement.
{"formula": "Cs2RbGdF6", "space_group": "P2_1/c", "property": "electric field gradients and quadrupole couplings", "method": {"name": "r²SCAN", "program": "dft", "known_error": "In our tests on 74 crystals, none a known magnet or with a U, 83 quadrupole couplings lay typically 10% from the measured ones, but small ones can be far off, and in four salts with nearly degenerate d orbitals Fe's Mössbauer splittings were mostly 1.6 to 3 times too large."}, "notes": ["The gradients are for atoms at rest. Vzz is the tensor's principal value of largest size. A coupling is the size of eQVzz/h, for the isotope's tabulated quadrupole moment Q (Stone, IAEA, INDC(NDS)-0833, 2021). A site's number counts its element's sites in the structure's order.", "Spin–orbit coupling is left out, which can move the gradients at and beside Gd. In our tests it moved some heavy elements' by next to nothing, and Bi's in Bi₂Se₃ by over half.", "The gradient at Gd is less sure than the known error says: in our tests on three metals, Gd's was 0.4 to 1.6 times the measured one.", "The gradients are those of the magnetic state, whose order, uneven filling of the orbitals or slight distortion can give a site a gradient or an asymmetry that the structure's symmetry forbids. Where it makes a site's atoms differ, the largest is given. An NQR line leaves out the hyperfine field of that order, which would split it.", "The remaining notes are on the crystal's structure and ground state.", "The gap of a halide in r²SCAN is typically 25 to 35% too narrow, by our tests.", "r²SCAN can choose the wrong magnetic order, or give one to a crystal that really has none."], "caution": "The crystal's structure or ground state is in some doubt; see the notes after the results.", "structure": {"cell": {"a": 6.833, "b": 6.906, "c": 11.824, "beta": 125.2}, "sites": [["Cs", "4e", 0.2583, 0.0336, 0.7495], ["Rb", "2a", 0, 0, 0], ["Gd", "2d", 0.5, 0, 0.5], ["F", "4e", 0.2009, 0.0282, 0.2777], ["F", "4e", 0.2791, 0.6895, 0.0365], ["F", "4e", 0.3605, 0.2433, 0.0461]], "relaxed_in": "r²SCAN", "starting_structure": "a guess, made by putting other elements into another crystal's structure, and relaxing or resizing it with learned potentials"}, "values": {"sites": {"Cs": {"Vzz_1e21_V_per_m2": -4.03, "asymmetry": 0.17, "isotope": "133Cs", "quadrupole_coupling_size_MHz": 0.335, "highest_NQR_line_MHz": 0.071}, "Rb": {"Vzz_1e21_V_per_m2": 1.0, "asymmetry": 0.73, "Vzz_axis": "at 75° to its shortest bond (to F)", "isotope": "87Rb", "quadrupole_coupling_size_MHz": 3.24, "highest_NQR_line_MHz": 1.76}, "Gd": {"Vzz_1e21_V_per_m2": 1.92, "asymmetry": 0.32, "isotope": "155Gd", "quadrupole_coupling_size_MHz": 59.0, "highest_NQR_line_MHz": 30.0}, "F1": {"Vzz_1e21_V_per_m2": 0.42, "asymmetry": 0.55}, "F2": {"Vzz_1e21_V_per_m2": -0.43, "asymmetry": 0.39}, "F3": {"Vzz_1e21_V_per_m2": -0.5, "asymmetry": 0.68}}}, "ground_state": {"method": "r²SCAN", "program": "dft", "energy_above_hull_meV_per_atom": 0, "magnetic_order": "ferromagnetic", "kind_of_order_is_decided_in_this_method": false}, "notes_on_the_results": {"notes": ["The remaining notes are on the crystal's structure and ground state.", "Learned potentials relaxed some other structures of this formula and put them higher, and DFT didn't calculate them, so one may still be lower.", "The magnetic order is undecided, since the lowest states are too close to rank with confidence."]}, "run_times": {"this_property": ["r²SCAN single point with electric field gradients (20 atoms, 96 k-points, spin-polarised): 85 s on 16 vCPUs (Intel Xeon)."]}}